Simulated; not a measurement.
{"formula": "Pb2ZrTiO6", "space_group": "R3m", "property": "a dopant's or impurity's charge states, levels and formation energy", "of": {"defect": "In on Ti's site"}, "series": ["Guests on Ti's site in Pb2ZrTiO6 (R3m)", "In on Ti's site in different crystals"], "results": {"r²SCAN": {"method": {"name": "r²SCAN supercell at one k-point, searched from several starting structures in PBEsol, corrected for its size, and set against HSE06's band edges", "program": "VASP 6.6.1 for the supercells and the alignment of the band edges, and our DFT code for the host's permittivities, gap in HSE06 and competing phases, with our own scripts for the search, the relaxations and the size correction", "known_error": "As it's run here, 23 levels of single acceptors were 0.20 eV from measured ones on average, or 48% of their mean depth, and mostly too deep. It gave no value for 1 more, which may be the harder ones. The tests of the method as it's run here weren't blind: the calculation, and our rules for which values count, were refined after results on those cases had been seen, though nothing was fitted to them. With earlier builds and no larger supercell, a blind test missed our pass mark on 15 acceptors, whose depths were 0.20 eV from measured ones on average (75% of the mean depth), and mostly too large. Formation energies were checked only for 8 interstitial 3d metals in Si, and were 0.43 eV (16%) from measured ones on average, and mostly too low.", "formation_energies": "They are VASP's, and aren't shifted to our DFT code's, since no repeat in that code gave one. Only one of the host's elements is set by our DFT code's formation energy of the host. VASP's PAW files here are lighter, and on 247 binary compounds such files' formation energies differed from our DFT code's by 2% on average, but by up to 0.6 eV an ion in oxides."}, "values": {"stable_charges": null, "transition_levels": null, "formation_energy_with_fermi_level_at_valence_band_top_eV": null, "formation_energy_with_fermi_level_in_mid_gap_eV": null}}, "HSE06": {"method": {"name": "HSE06 supercell at one k-point, with the atoms relaxed from where r²SCAN left them after a search in PBEsol, and corrected for its size", "program": "Our DFT code, after the semilocal runs in VASP 6.6.1, with our own scripts for the search, the relaxations and the size correction", "known_error": "As it's run here, 22 levels of single acceptors were 0.12 eV from measured ones on average, or 29% of their mean depth. It gave no value for 2 more, which may be the harder ones. The tests of the method as it's run here weren't blind: the calculation, and our rules for which values count, were refined after results on those cases had been seen, though nothing was fitted to them."}, "values": {"stable_charges": null, "transition_levels": null}}, "DD-RSH-CAM": {"method": {"name": "DD-RSH-CAM supercell at one k-point, with the atoms relaxed from where r²SCAN left them after a search in PBEsol, and corrected for its size", "program": "Our DFT code, after the semilocal runs in VASP 6.6.1, with our own scripts for the search, the relaxations and the size correction", "known_error": "As it's run here, 20 levels of single acceptors were 0.53 eV from measured ones on average, or 122% of their mean depth, and mostly too deep. We count that as a miss. It gave no value for 4 more, which may be the harder ones. The tests of the method as it's run here weren't blind: the calculation, and our rules for which values count, were refined after results on those cases had been seen, though nothing was fitted to them."}, "values": {"stable_charges": null, "transition_levels": null}}}, "agreement": "No functional gave this defect settled charges or levels, so there are none to compare.", "explaining_quantities": {"about": "These are for the first supercell, and the charges that came out stable, except those whose energy is only an estimate. Each functional relaxes from the last one's structure, and stops once it's predicted to gain under 8 meV more (16 in r²SCAN, after its first step), so distances may be a few hundredths of an Å off its own minimum, or still the last one's. One k-point can split bonds that should be equal, by as much as 6% for a soft centre in a narrow gap, and so a splitting of that size doesn't show a real distortion. A guest's move off its site may be false too. Orbitals are Kohn–Sham ones at the supercell's one k-point, which misses the band edges, and count from that functional's own valence-band top with no correction for the cell's charge, so they aren't transition levels. The nearest atoms needn't all be bonded.", "host_band_edges_on_r²SCAN's_structure_with_the_mean_potentials_aligned": {"r²SCAN": {"valence_band_top_eV": 0.0, "conduction_band_bottom_eV": 2.99}, "HSE06": {"valence_band_top_eV": -0.43, "conduction_band_bottom_eV": 3.45}}, "r²SCAN": {"moments_and_shares": "within VASP's atomic spheres", "nearest_atoms_of_the_replaced_atom_Å": {"O": [1.9, 1.9, 1.9, 2.07, 2.07, 2.07]}, "by_charge": {"0": {"is_settled": false, "nearest_atoms_Å": {"O": [2.1, 2.1, 2.1, 2.16, 2.17, 2.18]}, "guest_off_its_site_Å": 0.05, "largest_move_of_a_host_atom_Å": 0.46, "the_cell's_moment_μB": 1, "moment_on_the_guest_μB": 0.0, "highest_filled_orbital": {"eV": -0.11, "percent_on_the_guest": 0}, "lowest_empty_orbital": {"eV": 0.02, "percent_on_the_guest": 0}}, "-1": {"is_settled": false, "nearest_atoms_Å": {"O": [2.08, 2.08, 2.09, 2.15, 2.15, 2.15]}, "guest_off_its_site_Å": 0.04, "largest_move_of_a_host_atom_Å": 0.17, "the_cell's_moment_μB": 0, "highest_filled_orbital": {"eV": -0.29, "percent_on_the_guest": 0}, "lowest_empty_orbital": {"eV": 3.19, "percent_on_the_guest": 0}}}}, "HSE06": {"moments_and_shares": "Hirshfeld's and Voronoi's, in our DFT code", "nearest_atoms_of_the_replaced_atom_Å": {"O": [1.88, 1.88, 1.89, 2.09, 2.09, 2.09]}, "by_charge": {"0": {"is_settled": false, "nearest_atoms_Å": {"O": [2.09, 2.1, 2.11, 2.16, 2.17, 2.22]}, "guest_off_its_site_Å": 0.06, "largest_move_of_a_host_atom_Å": 0.5, "the_cell's_moment_μB": 1, "moment_on_the_guest_μB": 0.0, "highest_filled_orbital": {"eV": -0.16, "percent_on_the_guest": 0}, "lowest_empty_orbital": {"eV": 0.84, "percent_on_the_guest": 0}}, "-1": {"is_settled": false, "nearest_atoms_Å": {"O": [2.09, 2.09, 2.09, 2.16, 2.16, 2.16]}, "guest_off_its_site_Å": 0.06, "largest_move_of_a_host_atom_Å": 0.2, "the_cell's_moment_μB": 0, "highest_filled_orbital": {"eV": -0.31, "percent_on_the_guest": 0}, "lowest_empty_orbital": {"eV": 4.16, "percent_on_the_guest": 0}}}}, "DD-RSH-CAM": {"moments_and_shares": "Hirshfeld's and Voronoi's, in our DFT code", "nearest_atoms_of_the_replaced_atom_Å": {"O": [1.88, 1.88, 1.88, 2.09, 2.09, 2.1]}, "by_charge": {"0": {"is_settled": false, "nearest_atoms_Å": {"O": [2.09, 2.1, 2.11, 2.17, 2.18, 2.22]}, "guest_off_its_site_Å": 0.05, "largest_move_of_a_host_atom_Å": 0.46, "the_cell's_moment_μB": 1, "moment_on_the_guest_μB": 0.0, "highest_filled_orbital": {"eV": -0.23, "percent_on_the_guest": 0}, "lowest_empty_orbital": {"eV": 1.25, "percent_on_the_guest": 0}}, "-1": {"is_settled": false, "nearest_atoms_Å": {"O": [2.08, 2.08, 2.08, 2.16, 2.16, 2.17]}, "guest_off_its_site_Å": 0.05, "largest_move_of_a_host_atom_Å": 0.19, "the_cell's_moment_μB": 0, "highest_filled_orbital": {"eV": -0.31, "percent_on_the_guest": 0}, "lowest_empty_orbital": {"eV": 4.81, "percent_on_the_guest": 0}}}}}, "structure": {"host": {"relaxed_in": "r²SCAN", "relaxed_by": "our DFT code", "cell": {"a": 5.734, "c": 14.243}, "sites": [["Pb", "3a", 0, 0, 0], ["Pb", "3a", 0, 0, 0.4975], ["Zr", "3a", 0, 0, 0.7297], ["Ti", "3a", 0, 0, 0.2297], ["O", "9b", 0.1667, 0.8333, 0.2936], ["O", "9b", 0.1768, 0.8232, 0.7988]], "starting_structure": "a calculated one from the Materials Project"}, "defect_in_r²SCAN": {"supercell_vectors_Å": [[5.734, -6.621, -4.748], [-2.867, 8.276, -4.748], [5.734, 6.621, 4.748]], "the_16_nearest_atoms_from_the_guest_by_charge_Å": {"0, not settled": [["O", 1.41, -1.19, 0.99], ["O", 0.34, 1.81, 1.01], ["O", -1.72, -0.63, 1.03], ["O", -1.18, 1.12, -1.41], ["O", 1.57, 0.42, -1.44], ["O", -0.45, -1.58, -1.43], ["Pb", -0.01, -0.01, -3.32], ["Pb", -2.9, -1.66, -0.87], ["Pb", 0.0, 3.34, -0.92], ["Pb", 2.88, -1.7, -0.9], ["Pb", 0.04, -3.31, 1.48], ["Pb", 2.84, 1.69, 1.49], ["Pb", -2.88, 1.62, 1.5], ["Pb", 0.02, -0.05, 3.84], ["Zr", -2.88, 1.68, -2.32], ["Zr", 2.9, 1.63, -2.34]], "-1, not settled": [["O", 1.57, -0.91, 1.01], ["O", -1.59, -0.89, 1.01], ["O", 0.0, 1.83, 1.0], ["O", 1.38, 0.79, -1.44], ["O", -1.39, 0.8, -1.43], ["O", -0.01, -1.61, -1.43], ["Pb", 0.0, 0.01, -3.26], ["Pb", -2.87, -1.63, -0.87], ["Pb", 2.87, -1.65, -0.87], ["Pb", 0.02, 3.33, -0.88], ["Pb", 2.84, 1.64, 1.52], ["Pb", -2.83, 1.64, 1.53], ["Pb", 0.02, -3.28, 1.53], ["Pb", 0.0, -0.01, 3.86], ["Zr", 2.9, 1.67, -2.35], ["Zr", -2.91, 1.68, -2.35]]}}}, "notes": {"on all the methods": ["Charges from +1 to −1 were calculated, in a supercell of 60 atoms whose images lie 10.0 Å apart. There, at one mean-value k-point, away from Γ, VASP relaxed 15 defect structures with PBEsol, and then, with r²SCAN, the best at each charge that the defect held. A relaxation stops, often at its first step in the second functional, once it is predicted to gain under 4 meV more in the first or 8 meV in the second (16 after its first step), and that gain is counted. One that runs out of steps may have up to 50 meV left. The size correction (after Kumagai and Oba) uses a static permittivity of 30 to 177 by axis.", "At a charge of +1 at least one starting structure didn't settle, or moved atoms too far out for this cell, and is left out. No sure result came of the search for a distortion that traps a hole at a charge of −1, so a lower state at a charge of 0 may have been missed.", "Only the nearest neighbours are listed, so longer bonds may be left out.", "Every value leaves out spin–orbit coupling, which in r²SCAN narrows the host's gap by 0.03 eV (1%).", "The host was relaxed with its symmetry kept. On a coarser k-mesh that both codes took, VASP's gap with the supercell's PAW files differs from our DFT code's in HSE06 by −0.056 eV (−1.4%), and in DD-RSH-CAM by +0.013 eV (+0.3%). The conduction-band bottom is set by our DFT code's gap, so depths below it from VASP's cells would change by as much against VASP's own.", "DD-RSH-CAM's share of exact exchange comes from the electronic permittivity in r²SCAN, and wasn't made self-consistent. Fitted to the screening in the random-phase approximation on r²SCAN's bands, its inverse range is 1.40 Å⁻¹.", "The search can miss a lower structure. In the quickest 59 settled defects of a random sample, twelve further random starting structures at each charge that they held lowered the least energy at some Fermi level by over 0.1 eV in 8, in r²SCAN's first supercell, and by up to 1.3 eV (26% of that gap). This record's search had no such random structures.", "To scale any error here, 0.1 eV is 2.6% of this crystal's gap in HSE06. The tests and other runs of ours that the methods' notes cite mostly used earlier builds of the programs."], "on r²SCAN": ["The band edges are HSE06's, by our DFT code, 3.9 eV apart, with the top placed by VASP. Aligned by the mean electrostatic potential, HSE06's valence-band top lies 0.43 eV below r²SCAN's, and its conduction-band bottom 0.46 eV above r²SCAN's, whose gap is 2.99 eV with the supercell's settings. Unless it is said below, a deep level stays put while those edges move, so its depth changes by that edge's shift.", "The defect's levels aren't settled, since at a charge of +1 a rearrangement reached the far half of the cell. Started from the same rearrangement, the perfect supercell gains nothing that matters in PBEsol, so the rearrangement is the defect's own, and reaches too far for this cell.", "The study goes on without counting those runs of the defect, so none of the numbers below is settled. As the Fermi level rises through the gap, the defect's charge goes from 0 to −1. (0/−1) lies 0.01 eV above the valence-band top and 3.87 eV below the conduction-band bottom. At a charge of 0 the hole has a wide orbital made of the band's own states, so that hole's energy is counted from the valence-band top, and moves with it from r²SCAN to HSE06.", "At a charge of −1, it has 6 O at 2.08 to 2.15 Å, where Ti had 6 O at 1.89 to 2.09 Å. At a charge of 0, with one unpaired electron, it has 6 O at 2.10 to 2.18 Å, where Ti had 6 O at 1.89 to 2.09 Å.", "Formation energy, not settled: 0.15 eV with the Fermi level in mid-gap (2.08 eV at the valence-band top and −1.79 eV at the conduction-band bottom), under the conditions of growth that favour the defect most, with chemical potentials, counted from the elements at 0 K, of −2.98 eV for In and −8.05 eV for Ti, in equilibrium with O₂ gas at 1000 K and 1 bar, solid PbO from the Materials Project, solid In₂O₃ from the Materials Project and solid PbTiO₃ from the Materials Project. Where the energy is below zero, the defect would form until it had moved the Fermi level. These energies put the crystal 31 meV per atom above its competing phases of other formulas, so it is taken as level with them, which narrows the chemical potentials' range or fixes them.", "These further numbers aren't settled. Another state at a charge of +1 isn't counted, since a rearrangement reached the far half of the cell. If it is counted, then by r²SCAN's own states, at +1, 0 and −1, (+1/−1) lies 0.65 eV above the valence-band top. At a charge of 0 the search for a trapped hole found one that is bound by 0.53 eV, but without the hole that structure relaxes in PBEsol to 0.27 eV below the counted one at −1. The distortion that traps the hole costs 0.79 eV, so that its light would peak at 2.56 eV.", "The chemical potentials rest on energies at 0 K in r²SCAN, by our DFT code, of the elements, the host and any competing phases, each relaxed within its symmetry and searched for lower magnetic states in small cells. Those phases were picked from lists of known and predicted crystals by earlier calculations and learned potentials' estimates, so one may have been missed. Unmeasured cells that seem to be only the host with a little of the guest weren't counted."], "on HSE06": ["The defect's levels aren't settled, since at a charge of +1 a rearrangement reached the far half of the cell. Started from the same rearrangement, the perfect supercell gains nothing that matters in PBEsol, so the rearrangement is the defect's own, and reaches too far for this cell. The study goes on without counting those runs of the defect, so none of the numbers below is settled.", "Our DFT code then relaxed the perfect cell and four of the defect's structures in HSE06, on the same lattice. The perfect cell's atoms moved by up to 0.04 Å, which gained 0.07 eV, and the defect's structures were given the same moves beforehand. The valence-band top and the gap of 3.92 eV are HSE06's by our DFT code for the crystal's own cell, whose atoms were relaxed likewise, but on a k-mesh and with its symmetry kept. That widened the gap by 0.04 eV.", "At each structure's end our DFT code searched for a lower electronic state, with the net spin free. The atoms were held in that search, so it can miss a state that is lower only once they have moved. For the states that count it found none more than 0.03 eV lower.", "As the Fermi level rises through the gap, the defect's charge goes from 0 to −1. (0/−1) lies 0.05 eV above the valence-band top and 3.87 eV below the conduction-band bottom.", "Counting from the valence-band top, the study from r²SCAN's energies, in HSE06's gap of 3.88 eV on r²SCAN's structure, has (0/−1) at 0.01 eV.", "At a charge of −1, it has 6 O at 2.09 to 2.16 Å, where Ti had 6 O at 1.87 to 2.11 Å. At a charge of 0, with one unpaired electron and 68% of the atoms' spin on one Pb and three O, it has 6 O at 2.09 to 2.22 Å, where Ti had 6 O at 1.87 to 2.11 Å.", "The defect's own relaxation in HSE06 gained 0.09 eV at +1, 0.25 eV at 0 and 0.02 eV at −1.", "These further numbers aren't settled. Another state at a charge of +1 isn't counted, since a rearrangement reached the far half of the cell before the hybrid's own relaxation. If it is counted, then by HSE06's own states, at +1, 0 and −1, (+1/−1) lies 0.48 eV above the valence-band top."], "on DD-RSH-CAM": ["The defect's levels aren't settled, since at a charge of +1 a rearrangement reached the far half of the cell. Started from the same rearrangement, the perfect supercell gains nothing that matters in PBEsol, so the rearrangement is the defect's own, and reaches too far for this cell. The study goes on without counting those runs of the defect, so none of the numbers below is settled.", "Our DFT code then relaxed the perfect cell and four of the defect's structures in DD-RSH-CAM, on the same lattice. The perfect cell's atoms moved by up to 0.06 Å, which gained 0.17 eV, and the defect's structures were given the same moves beforehand. The valence-band top and the gap of 4.42 eV are DD-RSH-CAM's by our DFT code for the crystal's own cell, whose atoms were relaxed likewise, but on a k-mesh and with its symmetry kept. That widened the gap by 0.05 eV. DD-RSH-CAM's share of exact exchange falls from 100% at short range to 16% at long range, which is the inverse of the crystal's electronic permittivity, and is half way between at 0.3 Å. Where a band edge is made of d levels whose shell isn't full, DD-RSH-CAM's gap can be far too wide: by 1 to 3 eV in the monoxides from MnO to NiO (Liu et al., 2020, J. Phys.: Condens. Matter 32, 015502). In our tests it is 0.7 eV too wide in TiO₂, whose shell is empty, and in LiCoO₂, whose cobalt has no moment, it is 6.5 eV where HSE06 gives 4.2.", "At each structure's end our DFT code searched for a lower electronic state, with the net spin free. The atoms were held in that search, so it can miss a state that is lower only once they have moved. For the states that count it found none more than 0.03 eV lower.", "As the Fermi level rises through the gap, the defect's charge goes from 0 to −1. (0/−1) lies 0.14 eV above the valence-band top and 4.28 eV below the conduction-band bottom.", "Counting from the valence-band top, the study from r²SCAN's energies, in HSE06's gap of 3.9 eV, has (0/−1) at 0.01 eV. That puts (0/−1) 3.87 eV below HSE06's conduction-band bottom.", "At a charge of −1, it has 6 O at 2.08 to 2.17 Å, where Ti had 6 O at 1.86 to 2.11 Å. At a charge of 0, with one unpaired electron and 65% of the atoms' spin on one Pb and three O, it has 6 O at 2.09 to 2.22 Å, where Ti had 6 O at 1.86 to 2.11 Å.", "The defect's own relaxation in DD-RSH-CAM gained 0.23 eV at +1, 0.46 eV at 0 and 0.04 eV at −1.", "These further numbers aren't settled. Another state at a charge of +1 isn't counted, since a rearrangement reached the far half of the cell before the hybrid's own relaxation. If it is counted, then by DD-RSH-CAM's own states, at +1, 0 and −1, (+1/−1) lies 0.60 eV above the valence-band top."]}, "run_times": ["HSE06 single point, with a search for lower states, in our DFT code (60 atoms): 232 s on 8 vCPUs (AMD EPYC).", "HSE06 relaxation, with a search for lower states, in our DFT code, 6 runs (60 atoms): 218 to 901 s each on 8 vCPUs (AMD EPYC, Intel Xeon).", "HSE06 band edges of the host in our DFT code (10 atoms): 26 s on 16 vCPUs (AMD EPYC).", "HSE06 relaxation of the host's own cell in our DFT code (10 atoms): 149 s on 8 vCPUs (Intel Xeon).", "HSE06 band edges of the host in our DFT code (10 atoms): 80 s on 8 vCPUs (Intel Xeon).", "DD-RSH-CAM single point, with a search for lower states, in our DFT code (60 atoms): 562 s on 8 vCPUs (AMD EPYC).", "DD-RSH-CAM relaxation, with a search for lower states, in our DFT code, 6 runs (60 atoms): 348 to 2,380 s each on 8 vCPUs (AMD EPYC, Intel Xeon).", "DD-RSH-CAM band edges of the host in our DFT code (10 atoms): 46 s on 16 vCPUs (AMD EPYC).", "DD-RSH-CAM relaxation of the host's own cell in our DFT code (10 atoms): 126 s on 8 vCPUs (AMD EPYC).", "DD-RSH-CAM band edges of the host in our DFT code (10 atoms): 94 s on 8 vCPUs (AMD EPYC)."]}